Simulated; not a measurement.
{"property": "core-level binding energies and their shifts (XPS)", "surface": "bare Rh(111)", "species": "WCl6 (tungsten hexachloride), after a reaction on the surface. It is split into Cl5W (bonded to the surface's Rh) and Cl (bonded to the surface's Rh). Within the adsorbate 1 W–Cl bond opened.", "structure_from": "r²SCAN+rVV10 in our DFT code relaxed it, after a search with a learned potential. That search was for the whole adsorbate and met this product on the way, so other products may lie lower, and the barrier to it wasn't calculated. In that functional it lies at -5.53 eV from the clean slab and the free adsorbate.", "series": ["Core levels of the products of the adsorption of compounds of W on bare Rh(111), changing the ligands", "Core levels of the products of the adsorption of WCl6 on the close-packed faces of bare metals, changing the metal"], "slab": "The slab was cut from the bulk crystal, with 4 atomic layers. The lowest 2 are held at the bulk's places. Here its cell has 64 Rh, W and 6 Cl in all, on 0.99 nm², which makes 1.01 of the added species per nm².", "definition": "A binding energy is the energy that takes one electron out of that atom's core shell, with the other electrons relaxed and the nuclei held, as in the main line of an X-ray photoelectron spectrum (XPS). It counts from the Fermi level. For a shift from a gas, the clean face's work function is added. A shift is this line less the other, so that a positive one is a higher binding energy. Its initial-state part is the change in the depth of the shell's Kohn–Sham level without a hole, and its final-state part is the rest, which is negative where the hole is better screened. Satellites, multiplets and vibrations are left out.", "method": "Plane-wave PAW DFT in VASP 6.6.1, in r²SCAN, RPBE and PBEsol, all on that one structure, with a cutoff of 450 eV, real-space projectors, Gaussian smearing of 0.15 eV, a Γ-centred 3×3 mesh, and the Coulomb kernel cut off across the vacuum. The PAW files are Rh, W_sv_GW and Cl_GW. Each energy is the difference of two self-consistent total energies, with and without the hole (ΔSCF). The hole is spherical and has no spin, and the rest of the core is frozen. The runs have no spin. The electron goes to the Fermi level. Our own classical correction, for a charge and its mirror image with the calculated dipole, takes out the repulsion of the hole's periodic images. Charges are Bader's, from critic2, and count the hole's own. They're only a rough guide to a shift, since a hole makes its atom's basin swell, and the border between two atoms of one element moves easily. So a species' gain of Bader electrons overstates what the hole draws from the slab, most of all where its atom is bonded to the surface. A bond here is a distance within about 0.4 Å of the sum of two covalent radii.", "scale": "The calculation gives only differences, so each functional is made to match one measured line of each element, which no shift depends on: W 4f7/2 at 31.4 eV from the Fermi level in tungsten (as given by the X-Ray Data Booklet); Cl 2p3/2 at 207.39 eV in HCl gas (as given by Beach, 1985); Rh 3d5/2 at 307.2 eV from the Fermi level in rhodium (as given by the X-Ray Data Booklet).", "known_errors": "Our lab check was on faces of metals, clean and with atoms or small molecules. r²SCAN missed 19 measured shifts of the substrate's own top atoms by 0.07 eV on average, or 20% of their mean size (RPBE by 0.06 eV and PBEsol by 0.06 eV), and by 0.1 at most, and had the right sign in 15 of the 15 of 0.2 eV or more. It missed 34 binding energies by 0.20 eV on average, or 0.05% (RPBE by 0.26 eV and PBEsol by 0.27 eV), and by 0.7 at most. In a change of those from one species or surface to another it missed by 0.29 eV, or 23% of the changes' mean size. That met our own marks. It had no case like this one, with such a species on this sort of substrate, so these values' errors may be larger. A transition metal's own line in a compound is less sure: r²SCAN missed 6 measured shifts of Ti, Cr, Fe and Co between gases by 0.45 eV on average, or 18% (HSE06 by 0.30 eV). The scale of W is set in a metallic crystal, and carries over to other materials less well. On such scales r²SCAN's binding energies of gases were off from measurements by -0.1 to +0.1 eV for Sn, -1.2 to -0.3 eV for Ti, -1.1 to -0.3 eV for Cr, +0.3 to +0.4 eV for Fe and +0.2 to +0.9 eV for Co (at most 0.3%), and no other element was tested. A distance between such a line and another element's has that error too, and shifts between like compounds should be surer. On the molecules by which we chose the PAW files, r²SCAN's shifts differed on average from those of all-electron PySCF, whose whole core relaxes, by 0.07 eV for W (1%; 4 molecules; 0.03 eV in the final-state part alone) and 0.09 eV for Cl (3%; 7 molecules; 0.03 eV in the final-state part alone). No all-electron calculation has tested the frozen core of Rh. In tests on Al, Cu or Ru, a line moved by 0.02 eV on average and 0.07 at most with the holes twice as far apart, at the same coverage (6 holes, in PBEsol); by 0.01 eV on average and 0.02 at most with a finer k-mesh (6 holes, in PBEsol); by 0.04 eV on average and 0.14 at most with a cutoff of 600 eV and exact projectors (6 holes, in r²SCAN). At the top of a tall species the holes' distance moved one by 0.11 eV. No thicker slab of a metal was tested. No shift of a surface species from a free molecule was checked against measurements, and such a one also has the error of the face's vacuum level. The lines are for this coverage, and include the field of the species in the other cells. In three PBEsol tests outside metals, a quarter of the coverage moved a line by 0.14 to 0.37 eV, or 14 to 27% of the species' change to the vacuum level. A line also depends on its structure: bonds 0.02 Å shorter moved one molecule's Hf 4f by 0.22 eV.", "substrate": {"about": "Its own lines are of a hole in a supercell of 64 atoms of the bulk crystal, at the slab's calculated lattice. The scales' crystals have lattices of their own, so even a pure metal's line can differ a little from the one that sets its scale.", "binding_energy_eV": {"Rh 3d5/2": {"r²SCAN": 307.22, "RPBE": 307.22, "PBEsol": 307.22}}, "clean_face's_work_function_eV": {"r²SCAN": 5.14, "RPBE": 4.97, "PBEsol": 5.29}, "work_function_with_the_species_in_r²SCAN_eV": 5.58}, "lines": [{"line": "W 4f7/2", "atom": "W1", "which_is": "W in Cl5W, bonded to 5 Cl, and to 3 Rh of the surface", "atoms_like_it_with_itself": 1, "bond_lengths_ang": {"Cl": [2.34, 2.39, 2.4, 2.47, 2.6], "surface Rh": [2.41, 2.69, 2.7]}, "height_over_the_clean_face's_outermost_heavy_atom_ang": 2.1, "binding_energy_eV": {"r²SCAN": 32.36, "RPBE": 32.33, "PBEsol": 32.33}, "shifts": [{"from": "free WCl6's W bonded to 6 Cl", "eV": {"r²SCAN": -5.68, "RPBE": -5.34, "PBEsol": -5.01}, "initial-state_part_in_r²SCAN_eV": -2.47, "final-state_part_in_r²SCAN_eV": -3.21}], "in_r²SCAN": {"bader_charge_without_and_with_the_hole_e": [1.79, 1.32], "species'_gain_of_bader_electrons_with_the_hole": 1.25, "correction_for_the_hole's_images_already_included_eV": 0.0}}, {"line": "Cl 2p3/2", "atom": "Cl2", "which_is": "Cl, bonded to 3 Rh of the surface", "atoms_like_it_with_itself": 1, "bond_lengths_ang": {"surface Rh": [2.42, 2.43, 2.45]}, "height_over_the_clean_face's_outermost_heavy_atom_ang": 1.9, "binding_energy_eV": {"r²SCAN": 198.54, "RPBE": 198.62, "PBEsol": 198.68}, "shifts": [{"from": "free WCl6's Cl bonded to W", "eV": {"r²SCAN": -2.02, "RPBE": -2.0, "PBEsol": -1.71}, "initial-state_part_in_r²SCAN_eV": 0.5, "final-state_part_in_r²SCAN_eV": -2.52}], "in_r²SCAN": {"bader_charge_without_and_with_the_hole_e": [-0.39, 0.0], "species'_gain_of_bader_electrons_with_the_hole": 0.69, "correction_for_the_hole's_images_already_included_eV": 0.0}}, {"line": "Cl 2p3/2", "atom": "Cl3", "which_is": "Cl in Cl5W, bonded to W, and to 2 Rh of the surface", "atoms_like_it_with_itself": 1, "bond_lengths_ang": {"W": [2.6], "surface Rh": [2.46, 2.57]}, "height_over_the_clean_face's_outermost_heavy_atom_ang": 2.1, "binding_energy_eV": {"r²SCAN": 198.55, "RPBE": 198.62, "PBEsol": 198.68}, "shifts": [{"from": "free WCl6's Cl bonded to W", "eV": {"r²SCAN": -2.01, "RPBE": -1.99, "PBEsol": -1.72}, "initial-state_part_in_r²SCAN_eV": 0.5, "final-state_part_in_r²SCAN_eV": -2.51}], "in_r²SCAN": {"bader_charge_without_and_with_the_hole_e": [-0.46, -0.03], "species'_gain_of_bader_electrons_with_the_hole": 0.73, "correction_for_the_hole's_images_already_included_eV": 0.0}}, {"line": "Cl 2p3/2", "atom": "Cl4", "which_is": "Cl in Cl5W, bonded to W, and to Rh of the surface", "atoms_like_it_with_itself": 3, "bond_lengths_ang": {"W": [2.4], "surface Rh": [2.37]}, "height_over_the_clean_face's_outermost_heavy_atom_ang": 2.5, "binding_energy_eV": {"r²SCAN": 198.54, "RPBE": 198.61, "PBEsol": 198.65}, "shifts": [{"from": "free WCl6's Cl bonded to W", "eV": {"r²SCAN": -2.01, "RPBE": -2.01, "PBEsol": -1.75}, "initial-state_part_in_r²SCAN_eV": 0.29, "final-state_part_in_r²SCAN_eV": -2.3}], "in_r²SCAN": {"bader_charge_without_and_with_the_hole_e": [-0.44, 0.0], "species'_gain_of_bader_electrons_with_the_hole": 0.78, "range_of_the_like_atoms'_initial-state_shifts_from_this_one_eV": [-0.23, 0.1], "correction_for_the_hole's_images_already_included_eV": -0.01}}, {"line": "Cl 2p3/2", "atom": "Cl5", "which_is": "Cl in Cl5W, bonded to W", "atoms_like_it_with_itself": 1, "bond_lengths_ang": {"W": [2.34]}, "height_over_the_clean_face's_outermost_heavy_atom_ang": 4.4, "doubt": "The hole draws much of an electron from the slab, although it lies over 4 Å above the surface. That state may be weak in a spectrum, whose main line would then lie higher.", "binding_energy_eV": {"r²SCAN": 197.62, "RPBE": 197.74, "PBEsol": 197.77}, "shifts": [{"from": "free WCl6's Cl bonded to W", "eV": {"r²SCAN": -2.93, "RPBE": -2.87, "PBEsol": -2.62}, "initial-state_part_in_r²SCAN_eV": -1.16, "final-state_part_in_r²SCAN_eV": -1.77}], "in_r²SCAN": {"bader_charge_without_and_with_the_hole_e": [-0.51, 0.03], "species'_gain_of_bader_electrons_with_the_hole": 0.93, "correction_for_the_hole's_images_already_included_eV": -0.09}}, {"line": "Rh 3d5/2", "atom": "Rh6", "which_is": "surface Rh bonded to 9 Rh, and to Cl and W of the species", "atoms_like_it_with_itself": 2, "bond_lengths_ang": {"Rh": "2.67 to 2.76", "species Cl": [2.39], "species W": [2.7]}, "height_over_the_clean_face's_outermost_heavy_atom_ang": 0.1, "binding_energy_eV": {"r²SCAN": 307.09, "RPBE": 307.08, "PBEsol": 307.08}, "shifts": [{"from": "the substrate's own line", "eV": {"r²SCAN": -0.13, "RPBE": -0.14, "PBEsol": -0.14}, "initial-state_part_in_r²SCAN_eV": -0.23, "final-state_part_in_r²SCAN_eV": 0.1}], "in_r²SCAN": {"bader_charge_without_and_with_the_hole_e": [0.02, -0.1], "correction_for_the_hole's_images_already_included_eV": 0.0}}, {"line": "Rh 3d5/2", "atom": "Rh7", "which_is": "surface Rh bonded to 9 Rh, and to Cl of the species", "atoms_like_it_with_itself": 6, "bond_lengths_ang": {"Rh": "2.63 to 2.73", "species Cl": [2.43]}, "height_over_the_clean_face's_outermost_heavy_atom_ang": 0.0, "binding_energy_eV": {"r²SCAN": 306.88, "RPBE": 306.88, "PBEsol": 306.89}, "shifts": [{"from": "the substrate's own line", "eV": {"r²SCAN": -0.34, "RPBE": -0.34, "PBEsol": -0.33}, "initial-state_part_in_r²SCAN_eV": -0.41, "final-state_part_in_r²SCAN_eV": 0.07}], "in_r²SCAN": {"bader_charge_without_and_with_the_hole_e": [0.1, -0.03], "range_of_the_like_atoms'_initial-state_shifts_from_this_one_eV": [-0.11, 0.17], "correction_for_the_hole's_images_already_included_eV": 0.0}}, {"line": "Rh 3d5/2", "atom": "Rh8", "which_is": "surface Rh bonded to 9 Rh, and to W of the species", "atoms_like_it_with_itself": 1, "bond_lengths_ang": {"Rh": "2.63 to 2.75", "species W": [2.41]}, "height_over_the_clean_face's_outermost_heavy_atom_ang": 0.0, "binding_energy_eV": {"r²SCAN": 307.25, "RPBE": 307.22, "PBEsol": 307.19}, "shifts": [{"from": "the substrate's own line", "eV": {"r²SCAN": 0.03, "RPBE": 0.0, "PBEsol": -0.03}, "initial-state_part_in_r²SCAN_eV": -0.24, "final-state_part_in_r²SCAN_eV": 0.27}], "in_r²SCAN": {"bader_charge_without_and_with_the_hole_e": [-0.11, -0.21], "correction_for_the_hole's_images_already_included_eV": 0.0}}], "agreement_of_the_functionals": {"shifts_whose_sign_they_agree_on": 7, "shifts_whose_sign_they_disagree_on": 0, "other_shifts_within_0.1_eV_of_zero_in_one_or_more": 1, "their_mean_span": "0.24 eV, or 13% of the shifts' mean size"}, "clean_face's_top_atoms'_binding_energies_in_r²SCAN_eV": ["Rh bonded to 9 Rh, 0.0 Å deep: 306.79", "Rh bonded to 12 Rh, 2.2 Å deep: 307.41"], "structure": {"about": "In Å, with z along the outward normal. The atoms with lines are numbered, and the rest of the species and the slab's nearest atoms follow.", "cell_ang": [[10.714, 0.0, 0.0], [-5.357, 9.279, 0.0], [0.0, 0.0, 21.0]], "atoms": ["W1 0.00 0.00 0.00", "Cl2 -1.72 5.66 -0.26", "Cl3 2.55 0.53 0.02", "Cl4 -0.21 2.37 0.33", "Cl5 0.41 -0.19 2.29", "Rh6 -1.76 -0.56 -1.98", "Rh7 -3.08 6.41 -2.13", "Rh8 0.97 -0.60 -2.13", "Cl -2.37 -0.12 0.29", "Cl -0.13 -2.46 0.23", "Rh -0.38 -2.91 -2.06", "Rh -0.38 1.79 -1.96", "Rh -0.34 6.42 -2.10", "Rh -1.74 4.07 -2.12", "Rh 2.33 1.78 -2.10", "Rh 3.61 -0.52 -2.07", "Rh 0.97 -2.12 -4.29", "Rh -0.39 0.23 -4.25", "Rh -1.72 7.18 -4.27", "Rh 2.29 0.21 -4.30", "Rh -3.06 4.85 -4.29", "Rh -4.42 -0.55 -2.14", "Rh -3.07 -2.89 -2.14", "Rh -3.10 1.78 -2.14", "Rh -4.43 4.05 -2.15", "Rh -1.71 -2.08 -4.25", "Rh -3.06 0.22 -4.29", "Rh -4.36 -5.19 -2.14", "Rh -5.72 1.78 -2.15"]}, "run_times": ["the ground state of a slab in VASP, in PBEsol and then RPBE and then r²SCAN (71 atoms): 1,679 s on 16 vCPUs (AMD EPYC).", "a core hole of a slab in VASP, in PBEsol and then RPBE and then r²SCAN, 8 runs (71 atoms): 2,190 to 6,448 s each on 16 vCPUs (AMD EPYC, Intel Xeon)."]}